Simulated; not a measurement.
{"formula": "C27H34N6RuSi3", "space_group": "R3", "property": "band gap under pressure", "method": {"name": "r²SCAN+rVV10, from cells of slightly less and more volume with the shape and atoms relaxed, at 0 K", "program": "dft", "known_error": "In our tests of r²SCAN on nine mostly stiff crystals without moments, the gap's dE/d ln V was on average 1.0 eV from the measured one and its dE/dP 7 meV per GPa, though a soft crystal's error per GPa can be many times that."}, "notes": ["Its molecules, chains or layers are only weakly bound to one another, so the modulus, and any slope per GPa, is rough.", "The remaining notes are on the crystal's structure and ground state.", "In a crystal of molecules, the gap in r²SCAN+rVV10 was typically 35 to 45% narrower than by G₀W₀ in our tests."], "caution": "Some of these results are doubtful; see the notes after them.", "structure": {"cell": {"a": 15.088, "c": 10.957}, "sites": [["N", "9b", 0.0412, 0.8131, 0], ["N", "9b", 0.0434, 0.1336, 0.1296], ["H", "3a", 0, 0, 0.8639], ["H", "9b", 0.0299, 0.6776, 0.925], ["H", "9b", 0.0926, 0.904, 0.7402], ["H", "9b", 0.1035, 0.421, 0.0395], ["H", "9b", 0.1108, 0.6694, 0.3856], ["H", "9b", 0.1083, 0.4147, 0.5343], ["H", "9b", 0.1259, 0.0981, 0.6812], ["H", "9b", 0.1424, 0.39, 0.3126], ["H", "9b", 0.1381, 0.3857, 0.679], ["H", "9b", 0.1516, 0.6878, 0.1108], ["H", "9b", 0.1457, 0.0745, 0.2546], ["H", "9b", 0.1601, 0.3325, 0.546], ["Ru", "3a", 0, 0, 0.0067], ["Si", "9b", 0.1512, 0.1146, 0.9067], ["C", "9b", 0.0052, 0.6047, 0.6636], ["C", "9b", 0.0105, 0.8499, 0.747], ["C", "9b", 0.0134, 0.4635, 0.9279], ["C", "9b", 0.0176, 0.5207, 0.826], ["C", "9b", 0.0287, 0.2306, 0.295], ["C", "9b", 0.0919, 0.8718, 0.0982], ["C", "9b", 0.1244, 0.7405, 0.0921], ["C", "9b", 0.1456, 0.0053, 0.2285], ["C", "9b", 0.1636, 0.4013, 0.584]], "relaxed_in": "r²SCAN+rVV10", "starting_structure": "a measured one from the Crystallography Open Database"}, "values": {"gap_slope_with_pressure_meV_per_GPa": -57.1, "gap_slope_with_log_volume_eV": 0.53, "least_direct_gap_slope_with_log_volume_eV": 0.49, "hydrostatic_bulk_modulus_GPa": 9.2}, "ground_state": {"method": "r²SCAN+rVV10", "program": "dft", "energy_above_hull_meV_per_atom": 205, "band_gap_eV": 2.8, "magnetic_order": "none"}, "notes_on_the_results": {"notes": ["With 2% less and more volume (steps of 0.02 in ln V), and the shape and atoms relaxed, the pressure changes by +0.20 and −0.17 GPa, which is a bulk modulus of 9.2 GPa. Each 1% of volume changes a by 0.32% and c by 0.37%.", "The r²SCAN+rVV10 gap changes by −11 meV when squeezed and by +10 meV when stretched, so dE/d ln V is 0.53 eV and dE/dP is −57.1 meV per GPa.", "The least direct gap changes by −10 meV when squeezed and by +10 meV when stretched, so its dE/d ln V is 0.49 eV and its dE/dP is −53.7 meV per GPa.", "A slope of under 1 eV in the volume is within the method's error, so even its sign is unsure."]}, "run_times": {"this_property": ["r²SCAN+rVV10 relaxation in a fixed cell, 7 runs (71 atoms, 4×4×4 k-mesh): from 18 s (1 step) to 2.2 min (9 steps) on 16 vCPUs, summing to 7.1 min.", "r²SCAN+rVV10 single point with band energies, 3 runs (71 atoms, 3×3×3 k-mesh, bands at 32 k-points): 19 to 40 s each on 16 vCPUs, summing to 79 s.", "Together these used 2.2 vCPU-hours."]}}